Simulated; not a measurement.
{"formula": "Rb4LiPa3S8", "space_group": "R-3m", "property": "relaxed structure and formation energy", "method": {"name": "r²SCAN+rVV10", "program": "dft", "known_error": "On compounds of Pa to Cm in our tests, with or without rVV10, it missed over 50 measured formation enthalpies by 0.07 to 0.08 eV per atom and 147 volumes by 2.2% on average. Its competing phases and elements may have used any of our builds. Put on one zero, their energies agreed within 0.13 meV per atom in nine of ten, but about one magnetic run in fifty ended in another state."}, "notes": ["A learned potential took the relaxation's first steps, and DFT finished it. No distortion of lower symmetry was looked for, except any that an order of spins or orbitals brings, so the crystal may be unstable against one.", "The values with spin–orbit coupling rest on a further run, with no atom moved and the spins started along c. All the others leave it out. With Pa to Cm we haven't tested the coupling's effect on the formation energy against measurement, and it can differ much between functionals and between programs.", "The hull is built from a list of measured and predicted phases of these elements, in the same method. Most of those were relaxed by a learned potential and then loosely by DFT, which in a few left the potential's cell as it was.", "In our tests the cohesive energies of Th to Cm missed by up to 1 eV per atom.", "The states at the Fermi level are averaged over about 0.1 eV.", "A label such as Rb1 counts that element's sites, in the structure's order.", "The formation energy is relative to bcc Rb, bcc Li, tetragonal Pa and orthorhombic S₈.", "Our list of phases has no other structure of this formula, so none was compared.", "Few compounds of Pa have been made, so a missing competing phase is likelier than usual.", "A partly filled 5f shell has several states in r²SCAN, and a calculation can end in one that is up to 0.1 eV per atom above the lowest, with another gap and another ranking of the magnetic orders.", "The moments on protactinium are the spins alone, without the orbital moment, which opposes the spin and is usually as large or larger. The real moments on protactinium, and their order, may be quite different, or they may vanish.", "Protactinium has no stable isotope, so this crystal is radioactive.", "r²SCAN puts the filled 5f levels of protactinium too high and the empty ones too low, which can close a gap, and then makes its magnetic order unreliable.", "r²SCAN+rVV10 can give a metal moments that are too large, or that the real one lacks, and can choose the wrong order."], "caution": "Some of these results are doubtful; see the notes after them.", "structure": {"cell": {"a": 8.117, "c": 22.948}, "sites": [["Rb", "3a", 0, 0, 0], ["Rb", "9e", 0.5, 0, 0], ["Li", "3b", 0, 0, 0.5], ["Pa", "9d", 0.5, 0, 0.5], ["S", "6c", 0, 0, 0.2323], ["S", "18h", 0.1624, 0.8376, 0.1017]], "relaxed_in": "r²SCAN+rVV10", "before_relaxation": {"source": "a calculated one from the Alexandria database", "space_group": "R-3m", "cell": {"a": 8.175, "c": 23.11}, "sites": [["Rb", "3a", 0, 0, 0], ["Rb", "9e", 0.5, 0, 0], ["Li", "3b", 0, 0, 0.5], ["Pa", "9d", 0.5, 0, 0.5], ["S", "6c", 0, 0, 0.2313], ["S", "18h", 0.1616, 0.8384, 0.103]]}}, "values": {"formation_energy_eV_per_atom": -1.725, "energy_above_hull_meV_per_atom": 46, "cohesive_energy_eV_per_atom": 4.86, "band_gap_eV": 0.0, "states_at_fermi_level_per_eV_per_atom": 0.39, "unenhanced_sommerfeld_coefficient_mJ_per_K2_per_mol_of_atoms": 0.93, "density_g_per_cm3": 4.94, "volume_Å3_per_atom": 27.28, "magnetic_order": "ferromagnetic", "kind_of_order_is_decided_in_this_method": false, "net_moment_μB_per_formula_unit": 4.0, "formation_energy_with_spin_orbit_eV_per_atom": -1.718, "band_gap_with_spin_orbit_eV": 0.0, "states_at_fermi_level_with_spin_orbit_per_eV_per_atom": 0.69, "dimensions_of_bonding": 3, "is_polar": false, "nearest_neighbours_Å": {"Pa–S": 2.75, "Li–S": 2.83, "Rb–S": 3.27}, "neighbours": {"Rb1": "6 S at 3.27 Å", "Rb2": "6 S (2 at 3.30 and 4 at 3.33 Å) [RbS₆ octahedron, angles 76 to 104°]", "Li": "6 S at 2.83 Å [LiS₆ octahedron, angles 85 to 95°]", "Pa": "6 S (4 at 2.75 and 2 at 2.78 Å) [PaS₆ octahedron, angles 86 to 94°]", "S1": "3 Pa at 2.78 Å and 3 Rb at 3.30 Å", "S2": "2 Pa at 2.75 Å, 1 Li at 2.83 Å and 3 Rb (1 at 3.27 and 2 at 3.33 Å)"}, "lowest_mixture_of_other_formulas": [{"formula": "Rb2PaS3", "space_group": "C2/m", "share_of_atoms": 0.562, "formation_energy_eV_per_atom": -1.767, "structure_is_from": "Alexandria"}, {"formula": "Rb2Li2PaS4", "space_group": "C2/m", "share_of_atoms": 0.281, "formation_energy_eV_per_atom": -1.704, "structure_is_from": "Alexandria"}, {"formula": "Pa2S3", "space_group": "Pnma", "share_of_atoms": 0.156, "formation_energy_eV_per_atom": -1.912, "structure_is_by_analogy": true}], "energy_above_that_mixture_meV_per_atom": 46}, "notes_on_the_results": {"notes": ["Through its 6 S, Li shares edges with 6 Pa. Through its 6 S, Pa shares edges with 2 Li and 4 Pa. That count leaves out Rb.", "The magnetic order is undecided, since the lowest states are too close to rank with confidence.", "Spin–orbit coupling's change in the states at the Fermi level is so large that it may come from a sharp peak in the density of states, and is then unreliable."]}, "run_times": {"relaxation_and_ground_state": ["The learned potential PET-MAD, first guess at the structure, which DFT may not use (16 atoms): 14 s on 4 vCPUs (Intel Xeon).", "r²SCAN+rVV10 single point, 2 runs (16 atoms): 29 s (25 k-points, spin-polarised) and 30 s (108 k-points, light settings) on 4 vCPUs (Intel Xeon).", "r²SCAN+rVV10 single point, 8 runs (spin-polarised, light settings): from 9 s (16 atoms, 108 k-points) to 2.3 min (64 atoms, 64 k-points) on 16 vCPUs (Intel Xeon), summing to 6.3 min.", "r²SCAN+rVV10 relaxation, 9 runs (spin-polarised): from 34 s (16 atoms, 108 k-points, 4 steps) to 7.2 min (32 atoms, 256 k-points, 2 steps) on 16 vCPUs, summing to 28 min.", "r²SCAN+rVV10 single point (16 atoms, 108 k-points, spin-polarised, light settings): 81 s on 16 vCPUs (AMD EPYC).", "r²SCAN+rVV10 single point with band energies, 3 runs (16 atoms, 8×8×8 k-mesh, spin-polarised): from 42 s (bands at 65 k-points) to 73 s (bands at 19 k-points) on 16 vCPUs, summing to 2.8 min.", "r²SCAN+rVV10 single point with density of states (16 atoms, 4×4×4 k-mesh, 8×8×8 k-mesh for the density of states, spin-polarised): 28 s on 16 vCPUs (Intel Xeon).", "r²SCAN+rVV10+SOC single point with density of states (16 atoms, 4×4×4 k-mesh, 8×8×8 k-mesh for the density of states): 67 s on 16 vCPUs (AMD EPYC).", "Together these used 11 vCPU-hours."]}}